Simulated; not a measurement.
{"formula": "Mg5In6Al", "space_group": "Immm", "property": "plasma frequency and Fermi velocity", "method": {"name": "r²SCAN", "program": "The DFT code and BoltzTraP2 26.3.1", "known_error": "In our tests on 28 metals, its plasma frequencies missed the measured ones by 13% in the median and were mostly too high, most of all in the magnets Fe and FeSn, at 1.7 and 2.6 times the measured."}, "notes": ["BoltzTraP2 interpolated the bands from 6581 irreducible k-points. The sums over the Fermi surface are at 300 K, without spin–orbit coupling. The plasma frequency is Drude's, unscreened. All electrons are taken to have one mean free path λ, which isn't calculated. Correlations that make electrons heavier are left out."], "structure": {"cell": {"a": 4.527, "b": 8.746, "c": 13.6}, "sites": [["Mg", "2a", 0, 0, 0], ["Mg", "4i", 0, 0, 0.3398], ["Mg", "4j", 0.5, 0, 0.1691], ["In", "4h", 0, 0.2505, 0.5], ["In", "8l", 0, 0.2504, 0.1665], ["Al", "2d", 0.5, 0, 0.5]], "relaxed_in": "r²SCAN", "starting_structure": "a calculated one from the Alexandria database"}, "values": {"plasma_frequency_eV": 8.13, "rms_fermi_velocity_1e5_m_per_s": 12.4, "resistivity_times_mean_free_path_1e-16_ohm_m2": 9.6, "lowest_plasma_frequency_eV": 7.59, "highest_plasma_frequency_eV": 8.48, "resistivity_times_mean_free_path_along_best_axis_1e-16_ohm_m2": 8.89, "resistivity_times_mean_free_path_along_worst_axis_1e-16_ohm_m2": 10.9}, "ground_state": {"method": "r²SCAN", "program": "dft", "energy_above_hull_meV_per_atom": 36, "magnetic_order": "none"}, "notes_on_the_results": {"notes": ["The plasma frequency is 8.48 eV along a, 8.31 along c and 7.59 along b, with a root mean square of 8.13. On their own k-mesh, these sums have 0.37 states per eV and atom at the Fermi level.", "The resistivity times λ is 8.89 × 10⁻¹⁶ Ω m² along a, 9.26 along c and 10.9 along b, with a harmonic mean of 9.60."]}, "run_times": {"this_property": ["r²SCAN single point with band energies, 14 runs (12 atoms, 189 k-points): from 9 s (bands at 58 k-points) to 62 s (bands at 2,193 k-points) on 16 vCPUs (AMD EPYC), summing to 7.3 min.", "BoltzTraP2, band interpolation and Boltzmann transport, 5 runs (12 atoms, 7 bands): from 11 s (58 irreducible k-points) to 41 s (2,349 irreducible k-points) on 4 vCPUs (AMD EPYC), summing to 98 s.", "BoltzTraP2, band interpolation and Boltzmann transport (12 atoms, 7 bands, 6,581 irreducible k-points): 2.8 min on 32 vCPUs (AMD EPYC).", "Together these used 3.5 vCPU-hours."]}}